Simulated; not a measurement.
{"formula": "Y2(CN2)NCl", "space_group": "Cmmm", "property": "effective masses", "method": {"name": "r²SCAN without spin–orbit coupling or phonons, as the bare bands' conductivity masses, averaged over each edge's carriers at 300 K", "program": "The DFT code and BoltzTraP2 26.3.1", "known_error": "In our tests against HSE06 with spin–orbit coupling, r²SCAN's mean masses were 8% off for the electrons of 12 semiconductors and 13% off for the holes of nine, which were mostly too light."}, "notes": ["A carrier's mass is the harmonic mean over directions.", "The distance to the next band is the least at one k-point, among the states within 0.1 eV of the edge.", "Coordinates of k are in the reciprocal axes of the conventional cell.", "The remaining notes are on the crystal's structure and ground state.", "The gap in r²SCAN is typically 20 to 30% too narrow, by our tests."], "values": {"electron_mass_mₑ": 0.81, "electron_masses_by_direction_mₑ": {"along b": 0.66, "along c": 0.85, "along a": 1.0}, "electron_density_of_states_mass_mₑ": 0.8, "effective_density_of_conduction_states_at_300_K_per_cm3": 1.8e+19, "conduction_bottom_at": "zone-boundary point k = (0, 1, 0)", "distance_to_the_next_conduction_band_eV": 0.78, "hole_mass_mₑ": 1.4, "hole_masses_by_direction_mₑ": {"along c": 0.65, "along b": 3.2, "along a": 4.2}, "hole_density_of_states_mass_mₑ": 1.8, "effective_density_of_valence_states_at_300_K_per_cm3": 6.2e+19, "valence_top_at": "zone-boundary point k = (0, 0, 0.5)", "distance_to_the_next_valence_band_eV": 0.45}, "structure": {"cell": {"a": 9.128, "b": 13.002, "c": 3.692}, "sites": [["Y", "4g", 0.2153, 0, 0], ["Y", "4j", 0, 0.3676, 0.5], ["C", "4e", 0.25, 0.25, 0], ["N", "4h", 0.3437, 0, 0.5], ["N", "8p", 0.1683, 0.3245, 0], ["Cl", "4j", 0, 0.1224, 0.5]], "relaxed_in": "r²SCAN", "starting_structure": "a calculated one, made by putting other elements into a structure from the Materials Project or the Crystallography Open Database and relaxing it with the learned potential PET-OMat"}, "ground_state": {"method": "r²SCAN", "program": "dft", "energy_above_hull_meV_per_atom": 0, "magnetic_order": "none"}, "run_times": {"this_property": ["r²SCAN single point with band energies (14 atoms, 40 k-points, bands at 58 k-points): 28 s on 4 vCPUs (Intel Xeon).", "r²SCAN single point with band energies, 4 runs (14 atoms, 40 k-points): from 6 s (bands at 320 k-points) to 10 s (bands at 215 k-points) on 16 vCPUs, summing to 32 s.", "BoltzTraP2, band interpolation and Boltzmann transport (14 atoms, 2 bands, 451 irreducible k-points): 4 s on 4 vCPUs (Intel Xeon).", "Together these used 11 vCPU-minutes."]}}